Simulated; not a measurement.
{"formula": "Ba2V2OSe2F2", "space_group": "I4/mmm", "property": "Bader charges", "method": {"name": "r²SCAN, with Bader's analysis of the density", "program": "our DFT code", "known_error": "In our tests on over 100 crystals, our DFT code's and VASP's mean charges of an element differed by 0.01 e in the median, and by about 0.3 e at most, in perchlorates, where our DFT code's match a calculation with all the electrons."}, "notes": ["A Bader charge is not an oxidation state: in a salt it's usually smaller, and in an alloy it also counts how the atoms share the space.", "Our own script averages the atoms' charges, and gives any maximum of the density on a bond between two like atoms of a non-metal or metalloid to those atoms.", "The remaining notes are on the crystal's structure and ground state.", "r²SCAN can choose the wrong magnetic order, or give one to a crystal that really has none."], "caution": "The crystal's structure or ground state is in some doubt; see the notes after the results.", "values": {"mean_charges_e": {"Ba": 1.58, "V": 1.3, "O": -1.43, "Se": -1.31, "F": -0.85}, "mean_basin_volumes_Å3": {"Ba": 23.6, "V": 11.3, "O": 12.9, "Se": 30.0, "F": 14.6}}, "structure": {"cell": {"a": 4.222, "c": 19.277}, "sites": [["Ba", "4e", 0, 0, 0.1686], ["V", "4c", 0, 0.5, 0], ["O", "2a", 0, 0, 0], ["Se", "4e", 0, 0, 0.4113], ["F", "4d", 0, 0.5, 0.25]], "relaxed_in": "r²SCAN", "starting_structure": "a calculated one from the Open Quantum Materials Database"}, "ground_state": {"method": "r²SCAN", "program": "our DFT code", "energy_above_hull_meV_per_atom": 2, "magnetic_order": "antiferromagnetic"}, "notes_on_the_results": {"notes": ["The remaining notes are on the crystal's structure and ground state.", "Without a U, the gap in r²SCAN of a compound with moments on an open d shell can be several times too narrow."]}, "run_times": {"this_property": ["Our DFT code, r²SCAN single point with Bader charges (9 atoms, 243 k-points, spin-polarised): 51 s on 4 vCPUs (AMD EPYC)."]}}